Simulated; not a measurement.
{"formula": "NaSbO2F2", "space_group": "P2_1/c", "property": "refractive index and optical absorption", "method": {"name": "r²SCAN by independent particles, moved to HSE06's gap, without excitons, local fields, phonons or spin–orbit coupling", "program": "dft", "known_error": "In our tests on 54 crystals with direct gaps over 1.2 eV, it missed the refractive index measured below the gap by 3% on average, while Abbe numbers were about a quarter too high, and absorption near the edge was often only half the measured."}, "notes": ["If p, d or f levels of Sb form a band edge, spin–orbit coupling mixes them, which can brighten a weak or forbidden transition, though not one that parity forbids, and can shrink the spread between polarisations.", "The remaining notes are on the crystal's structure and ground state.", "The gap in r²SCAN is typically 20 to 30% too narrow, by our tests."], "values": {"refractive_index_at_long_wavelengths": 1.63, "electronic_permittivity": 2.67, "refractive_index_at_589_nm": 1.65, "refractive_index_at_589_nm_by_polarisation": {"perpendicular to the bc plane": 1.62, "along b": 1.66, "along c": 1.68}, "birefringence_at_long_wavelengths": 0.051, "birefringence_at_589_nm": 0.056, "abbe_number": 43, "onset_of_direct_absorption_at_1_per_μm_eV": 4.8, "onset_above_band_gap_eV": 0.26, "onset_of_direct_absorption_at_10_per_μm_eV": 5.46, "direct_absorption_at_589_nm_per_μm": 0, "efficiency_of_an_ideal_solar_cell_0.5_μm_thick_by_direct_absorption_percent": 0.0}, "structure": {"cell": {"a": 7.775, "b": 5.433, "c": 7.288, "beta": 100.28}, "sites": [["Na", "4e", 0.1558, 0.2256, 0.3777], ["Sb", "4e", 0.348, 0.7345, 0.203], ["O", "4e", 0.3237, 0.6308, 0.9449], ["O", "4e", 0.438, 0.083, 0.8009], ["F", "4e", 0.1184, 0.5677, 0.1909], ["F", "4e", 0.1966, 0.0172, 0.1146]], "relaxed_in": "r²SCAN", "starting_structure": "a guess, made by putting other elements into another crystal's structure, and relaxing or resizing it with learned potentials"}, "ground_state": {"method": "r²SCAN", "program": "dft", "energy_above_hull_meV_per_atom": 0, "magnetic_order": "none"}, "notes_on_the_results": {"notes": ["Every transition is moved up by 1.14 eV, which makes the least direct gap 4.56 eV, as in HSE06. The band gap in HSE06 is 4.54 eV, and without phonons nothing is absorbed between the two.", "The transition across r²SCAN's least direct gap, at Γ, is forbidden or nearly so: its Kane energy 2|p|²/m is under 0.01 eV. The first transition at that point whose mean Kane energy is 1 eV or more lies 0.65 eV higher.", "Some polarisation reaches 1 per μm at 4.77 eV, and at 5.01 eV all of them do, a spread of 0.25 eV. The first polarisation lies at 7° from c and the last along b, 90° apart.", "Up to 12 eV, the mean ε₂, smoothed by 0.1 eV, has a peak of 1.2 at 7.2 eV.", "The onsets share the error of HSE06's gap. In our tests on crystals other than halides to which it gave 4 to 6 eV, HSE06 missed 14 measured band gaps by 0.4 eV on average, nearly always too narrow, and 28 edges of absorption by as much, either way."]}, "run_times": {"this_property": ["HSE06 single point with band energies (24 atoms, 18 k-points, bands at 7 k-points): 27 s on 16 vCPUs (Intel Xeon).", "r²SCAN single point with independent-particle optics (24 atoms, 54 k-points, 168 bands, k·p interpolation between the k-points): 2.7 min on 4 vCPUs (Intel Xeon).", "r²SCAN single point with independent-particle optics (24 atoms, 54 k-points, 1 k-point for the optics, 37 empty bands): 54 s on 4 vCPUs (Intel Xeon).", "Together these used 21 vCPU-minutes."]}}